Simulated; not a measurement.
{"property": "core-level binding energies and their shifts (XPS)", "surface": "Si(100)-(2×1), with one H on each dimer atom", "species": "What this step leaves on the surface.", "step": "Ligand exchange on a hydrogen-ended face, on Si(100)-(2×1), with one H on each dimer atom: InMe₃ binds at Si–H and loses Me as CH₄", "equation": "Si–H* + InMe₃ → Si–InMe₂* + CH₄", "notation": "A star marks what is bound to the surface. Me is methyl.", "molecules": ["InMe₃, trimethylindium (TMIn)", "CH₄, methane"], "structure_from": "r²SCAN+rVV10 in our DFT code relaxed it, after a search with a learned potential. In that functional the step's energy is -1.22 eV, where a negative one is downhill. That doesn't show that the step occurs, and the product may have lower forms.", "series": ["Core levels after a step on several surfaces: InMe₃ binds at X–H and loses Me as CH₄, changing the surface", "Core levels after a step on Si(100)-(2×1), with one H on each dimer atom: MMe₃ binds at Si–H and loses Me as CH₄, changing the central atom M", "Core levels after a step on Si(100)-(2×1), with one H on each dimer atom: InL₃ binds at Si–H and loses L as HL, changing the ligand L", "Core levels after a step on Si(100)-(2×1), with one H on each dimer atom: a precursor of In binds at Si–H and loses Me as CH₄, changing the rest of the precursor"], "slab": "The slab was cut from the bulk crystal, with 7 atomic layers and an H-capped back. The lowest 2 layers and their H are held. Here its cell has 56 Si, 29 H, In and 2 C in all, on 1.18 nm², which makes 0.85 of the added species per nm². This is the flat monohydride, whereas a wafer that was last cleaned in HF is rougher and richer in H.", "definition": "A binding energy is the energy that takes one electron out of that atom's core shell, with the other electrons relaxed and the nuclei held, as in the main line of an X-ray photoelectron spectrum (XPS). It counts from the clean face's vacuum level, with the substrate's own lines held where they are on the clean face, as spectra are aligned in practice. A measured spectrum counts from the sample's Fermi level, and so lies several eV lower, so it's the distances between the lines here, the substrate's included, that compare with one. A shift is this line less the other, so that a positive one is a higher binding energy. Its initial-state part is the change in the depth of the shell's Kohn–Sham level without a hole, and its final-state part is the rest, which is negative where the hole is better screened. Satellites, multiplets and vibrations are left out.", "method": "Plane-wave PAW DFT in VASP 6.6.1, in r²SCAN, HSE06 and PBEsol, all on that one structure, with a cutoff of 450 eV, real-space projectors, Gaussian smearing of 0.05 eV, a shifted 2×2 mesh, and the Coulomb kernel cut off across the vacuum. The PAW files are Si_GW, H, In_d and C. Each energy is the difference of two self-consistent total energies, with and without the hole (ΔSCF). The hole is spherical and has no spin, and the rest of the core is frozen. The runs have no spin. The electron leaves the slab. Our own classical correction turns the thin slab, with a hole in every cell, into a thick solid with one hole. It treats the hole as a charge in a layered dielectric (after Komsa and Pasquarello, Phys. Rev. Lett. 110, 095505, 2013), whose permittivity is the slab's own answer to a field in r²SCAN. With a hole the bands' fillings are held, with few or no empty bands, so VASP's warnings of too few bands and of their order are expected. The energy is minimised until a step gains under 3 meV, or for at most 16 steps (twice, if those still gain over 30), in PBEsol from the ground state's orbitals, and then in each other functional from the last one's. That aims at the state which grows out of the ground state, though where the hole pulls an empty level down, electrons can drift into it. HSE06 took one point of that mesh, plus r²SCAN's change from there to the whole mesh. Charges are Bader's, from critic2, and count the hole's own. They're only a rough guide to a shift, since a hole makes its atom's basin swell, and the border between two atoms of one element moves easily. So a species' gain of Bader electrons overstates what the hole draws from the slab, most of all where its atom is bonded to the surface. A bond here is a distance within about 0.4 Å of the sum of two covalent radii.", "scale": "The calculation gives only differences, so each functional is made to match one measured line of each element, which no shift depends on: In 3d5/2 at 443.9 eV from the Fermi level in indium (as given by the X-Ray Data Booklet), with HSE06 made to match r²SCAN on InMe3 gas instead; C 1s at 290.84 eV in CH4 gas (as given by Wang and Chong, 2025); Si 2p3/2 at 107.1 eV in SiH4 gas (our estimate from the 107.3 eV that Ozaki et al., 2016 give for Si 2p, which we take for the doublet's centre). ", "known_errors": "Our lab check was on bare and ended faces of Si, Ge, diamond and SiC, small organic molecules on Si and Ge, and bare III–V faces. r²SCAN missed 31 measured shifts between two lines of one element in one sample by 0.12 eV on average, or 25% of their mean size (HSE06 by 0.12 eV and PBEsol by 0.14 eV), and by 0.6 at most, and had the right sign in 24 of the 25 of 0.2 eV or more. It missed 6 distances between lines of unlike elements by 0.17 eV on average, or 0.06% (HSE06 by 0.16 eV and PBEsol by 0.24 eV), and by 0.3 at most. In a change of those from one species or surface to another it missed by 0.23 eV, or 25% of the changes' mean size. That met our own marks. It had no case like this one, with such a species on this sort of substrate, so these values' errors may be larger. The scale of In is set in a metallic crystal, and carries over to other materials less well. On such scales r²SCAN's binding energies of gases were off from measurements by -0.1 to +0.1 eV for Sn, -1.2 to -0.3 eV for Ti, -1.1 to -0.3 eV for Cr, +0.3 to +0.4 eV for Fe and +0.2 to +0.9 eV for Co (at most 0.3%), and no other element was tested. A distance between such a line and another element's has that error too, and shifts between like compounds should be surer. On the molecules by which we chose the PAW files, r²SCAN's shifts differed on average from those of all-electron PySCF, whose whole core relaxes, by 0.04 eV for In (2%; 3 molecules; 0.08 eV in the final-state part alone), 0.05 eV for C (1%; 10 molecules; 0.03 eV in the final-state part alone) and 0.18 eV for Si (7%; 6 molecules; 0.11 eV in the final-state part alone). In tests on a few insulators and semiconductors, a line moved by 0.03 eV on average and 0.16 at most with the holes twice as far apart, at the same coverage (21 holes, in PBEsol); by 0.03 eV on average and 0.10 at most with a thicker slab (9 holes, in PBEsol); by 0.01 eV on average and 0.08 at most with a finer k-mesh (15 holes, in PBEsol); by 0.03 eV on average and 0.13 at most with a cutoff of 600 eV and exact projectors (9 holes, in r²SCAN). No shift of a surface species from a free molecule was checked against measurements, and such a one also has the error of the face's vacuum level. The lines are for this coverage, and include the field of the species in the other cells. In three PBEsol tests outside metals, a quarter of the coverage moved a line by 0.14 to 0.37 eV, or 14 to 27% of the species' change to the vacuum level. A line also depends on its structure: bonds 0.02 Å shorter moved one molecule's Hf 4f by 0.22 eV.", "substrate": {"about": "Its own lines are of a hole on one atom near the clean slab's middle, which is only 4 Å under its outermost atoms, moved by their initial-state shifts to the mean of that element's atoms there.", "binding_energy_eV": {"Si 2p3/2": {"r²SCAN": 103.85, "HSE06": 103.91, "PBEsol": 103.99}}, "standard_deviation_of_those_atoms'_levels_in_r²SCAN_eV": {"Si": 0.17}, "electronic_permittivity_in_the_slab's_middle_in_r²SCAN": 11.2, "change_of_the_vacuum_level_from_the_clean_face's_in_r²SCAN_eV": -0.26}, "lines": [{"line": "In 3d5/2", "atom": "In1", "which_is": "In in C2H6In, bonded to 2 C, and to Si of the surface", "atoms_like_it_with_itself": 1, "bond_lengths_ang": {"C": [2.16, 2.17], "surface Si": [2.59]}, "height_over_the_clean_face's_outermost_heavy_atom_ang": 2.4, "binding_energy_eV": {"r²SCAN": 449.27, "HSE06": 449.29, "PBEsol": 449.23}, "shifts": [{"from": "free InMe3's In bonded to 3 C", "eV": {"r²SCAN": -1.22, "HSE06": -1.2, "PBEsol": -1.28}, "initial-state_part_in_r²SCAN_eV": 0.78, "final-state_part_in_r²SCAN_eV": -2.0}], "in_r²SCAN": {"bader_charge_without_and_with_the_hole_e": [0.96, 1.13], "species'_gain_of_bader_electrons_with_the_hole": 0.54, "correction_for_the_hole's_images_already_included_eV": 2.84}}, {"line": "C 1s", "atom": "C2", "which_is": "C in C2H6In, bonded to 3 H and In", "atoms_like_it_with_itself": 2, "bond_lengths_ang": {"H": [1.09, 1.09, 1.09], "In": [2.16]}, "height_over_the_clean_face's_outermost_heavy_atom_ang": 3.9, "binding_energy_eV": {"r²SCAN": 288.42, "HSE06": 288.45, "PBEsol": 288.5}, "shifts": [{"from": "free InMe3's C bonded to 3 H and In", "eV": {"r²SCAN": -0.93, "HSE06": -0.94, "PBEsol": -0.97}, "initial-state_part_in_r²SCAN_eV": 0.51, "final-state_part_in_r²SCAN_eV": -1.44}], "in_r²SCAN": {"bader_charge_without_and_with_the_hole_e": [-0.27, -1.21], "species'_gain_of_bader_electrons_with_the_hole": 0.34, "correction_for_the_hole's_images_already_included_eV": 3.17}}, {"line": "Si 2p3/2", "atom": "Si3", "which_is": "surface Si bonded to 3 Si, and to In of the species", "atoms_like_it_with_itself": 1, "bond_lengths_ang": {"Si": [2.36, 2.36, 2.41], "species In": [2.59]}, "height_over_the_clean_face's_outermost_heavy_atom_ang": 0.0, "binding_energy_eV": {"r²SCAN": 103.71, "HSE06": 103.79, "PBEsol": 103.89}, "shifts": [{"from": "the substrate's own line", "eV": {"r²SCAN": -0.14, "HSE06": -0.12, "PBEsol": -0.1}, "initial-state_part_in_r²SCAN_eV": -0.16, "final-state_part_in_r²SCAN_eV": 0.02}], "in_r²SCAN": {"bader_charge_without_and_with_the_hole_e": [-0.1, -1.3], "correction_for_the_hole's_images_already_included_eV": 2.52}}], "agreement_of_the_functionals": {"shifts_whose_sign_they_agree_on": 3, "shifts_whose_sign_they_disagree_on": 0, "their_mean_span": "0.05 eV, or 6% of the shifts' mean size"}, "clean_face's_top_atoms'_binding_energies_in_r²SCAN_eV": ["Si bonded to H and 3 Si, 0.0 Å deep: 104.12", "Si bonded to 4 Si, 1.2 Å deep: 103.87"], "structure": {"about": "In Å, with z along the outward normal. The atoms with lines are numbered, and the rest of the species and the slab's nearest atoms follow.", "cell_ang": [[10.872, 0.0, 0.0], [0.0, 10.872, 0.0], [0.0, 0.0, 24.0]], "atoms": ["In1 0.00 0.00 0.00", "C2 1.53 0.39 1.48", "Si3 0.73 -0.62 -2.41", "C -2.12 -0.02 0.45", "H -2.71 -0.04 -0.46", "H -2.40 0.85 1.04", "H -2.34 -0.92 1.03", "H 1.12 0.89 2.36", "H 1.97 -0.56 1.78", "H 2.32 1.00 1.05", "Si -1.01 -1.56 -3.68", "Si 1.68 1.14 -3.67", "Si 2.45 -2.32 -2.45", "H 3.09 2.47 -1.06", "H -5.33 0.00 -1.04", "H -2.59 2.73 -1.05", "H -2.32 -2.97 -1.06", "H 2.84 -2.72 -1.06", "Si 2.97 -0.13 -5.16", "Si 0.25 -2.85 -5.17"]}, "run_times": ["the ground state of a slab in VASP, in PBEsol and then r²SCAN, with its answer to a field (88 atoms): 404 s on 16 vCPUs (AMD EPYC).", "the ground state of a slab in VASP, in PBEsol and then r²SCAN and then HSE06 (88 atoms): 550 s on 16 vCPUs (AMD EPYC).", "a core hole of a slab in VASP, in PBEsol and then r²SCAN, 3 runs (88 atoms): 216 to 328 s each on 16 vCPUs (AMD EPYC, Intel Xeon).", "a core hole of a slab in VASP, in PBEsol and then r²SCAN and then HSE06, 3 runs (88 atoms): 268 to 493 s each on 16 vCPUs (AMD EPYC)."]}